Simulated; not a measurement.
{"series": "RhCl* → Rh* + Cl* on MnP-type RhSi(011)", "what_changes": "the layer that covers the face", "about": "These values are gathered from the members' own records, and the series may have further members that aren't given here. A pair of members is compared in the methods that have both. The methods disagree on it if two put it in opposite orders, each by more than any stated margin, and it's otherwise too close to tell if one is within that margin. Signs are counted likewise. A percentage is null where the mean size is within the margin. Agreement between methods doesn't show that they're right.", "quantities": [{"quantity": "the top above the reactants, in eV", "methods_and_checks": ["Plane-wave PAW DFT. rev-vdW-DF2 made the structures and vibrations, from starts that learned potentials proposed, and r²SCAN+rVV10, optB88-vdW and RPBE are single points on those structures. optB88-vdW is close kin to rev-vdW-DF2, so their agreement shows little. RPBE has no dispersion, so it binds large fragments too weakly, to the slab and to each other. A star marks what is adsorbed. Energies are electronic, with no zero-point energy unless they say so. PET-MAD ran with D3 dispersion. A covered cell keeps its whole layer, and no barrier to getting through that is counted. Against 15 barriers of small molecules on Ru, Rh, Ir and NiAl, derived from measurements (three are those of functionals that match molecular beams, one of them RPBE), the mean absolute error was 0.41 eV (46% of the mean size) in rev-vdW-DF2, 0.50 (55%) in r²SCAN+rVV10, 0.35 (39%) in optB88-vdW and 0.16 (18%) in RPBE. On average rev-vdW-DF2 put the 7 from the gas 0.56 eV (77%) too low, the 5 splittings on the surface 0.29 eV (31%) too low and the 3 recombinations 0.28 eV (22%) too high. In rev-vdW-DF2, 29 differences between them of over 0.2 eV (0.87 on average) were 58% off, and 86% had the right sign. So rev-vdW-DF2 missed our pass mark (0.2 eV and 25%, with differences under 50% off and 85% right in sign). RPBE met it. Trends between faces are barely tested. No measured case had a halogen, a precursor or a large ligand, or was on Mo or a silicide. That check is of clean faces. Among spectators only two values were checked, water's binding among O on Ru and CO's barrier to burning among O on Rh (with 0.44 of a layer, against the measured 0.5), and the mean absolute error was 0.18 eV (20% of the mean size) in rev-vdW-DF2, 0.33 (37%) in r²SCAN+rVV10, 0.18 (21%) in optB88-vdW and 0.27 (30%) in RPBE. These are too few for a pass."], "members": [{"member": "none", "rev-vdW-DF2": 0.26, "r²SCAN+rVV10": 0.34, "optB88-vdW": 0.26, "RPBE": 0.24}, {"member": "Cl*, 12 in the cell, or 7.6 a nm²", "note": "On the lowest proposed path DFT found no saddle, and its products relaxed straight back to the reactants. The path may rise further, so the barrier is a lower bound for it. Its own record lists doubts. ", "r²SCAN+rVV10": 2.8, "optB88-vdW": 2.55, "RPBE": 2.73}]}]}